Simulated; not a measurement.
{"formula": "Ni3TiSb2(PO4)6", "space_group": "R3", "property": "electric field gradients and quadrupole couplings", "method": {"name": "r²SCAN+U (U = 2.4 eV on Ni and 1.4 eV on Ti)", "program": "our DFT code", "known_error": "In our tests on 74 crystals, none a known magnet or with a U, 83 quadrupole couplings lay typically 10% from the measured ones, but small ones can be far off, and in four salts with nearly degenerate d orbitals Fe's Mössbauer splittings were mostly 1.6 to 3 times too large."}, "notes": ["The gradients are for atoms at rest. Vzz is the tensor's principal value of largest size. A coupling is the size of eQVzz/h, for the isotope's tabulated quadrupole moment Q (Stone, IAEA, INDC(NDS)-0833, 2021). A site's number counts its element's sites in the structure's order.", "Spin–orbit coupling is left out, which can move the gradients at and beside Sb. In our tests it moved some heavy elements' by next to nothing, and Bi's in Bi₂Se₃ by over half.", "The gradients are those of the magnetic state, whose order, uneven filling of the orbitals or slight distortion can give a site a gradient or an asymmetry that the structure's symmetry forbids. Where it makes a site's atoms differ, the largest is given. An NQR line leaves out the hyperfine field of that order, which would split it.", "The remaining notes are on the crystal's structure and ground state.", "In our tests on oxides of divalent Mn or Ni, the gap in r²SCAN with a U was mostly too narrow, by up to 1.8 eV.", "r²SCAN+U can choose the wrong magnetic order, or give one to a crystal that really has none."], "caution": "Some of these results are doubtful; see the notes after them.", "structure": {"cell": {"a": 8.617, "c": 20.993}, "sites": [["Ni", "3a", 0, 0, 0], ["Ni", "3a", 0, 0, 0.1968], ["Ni", "3a", 0, 0, 0.4968], ["Ti", "3a", 0, 0, 0.7061], ["Sb", "3a", 0, 0, 0.3509], ["Sb", "3a", 0, 0, 0.8633], ["P", "9b", 0.0012, 0.7056, 0.0941], ["P", "9b", 0.044, 0.372, 0.2682], ["O", "9b", -0.0015, 0.7914, 0.1561], ["O", "9b", -0.0047, 0.7931, 0.0341], ["O", "9b", -0.0113, 0.8164, 0.7644], ["O", "9b", 0.0147, 0.1953, 0.6592], ["O", "9b", 0.0313, 0.1835, 0.2823], ["O", "9b", 0.1357, 0.4525, 0.2069], ["O", "9b", 0.1504, 0.4874, 0.597], ["O", "9b", 0.1808, 0.6919, 0.0864]], "relaxed_in": "r²SCAN+U (U = 2.4 eV on Ni and 1.4 eV on Ti)", "starting_structure": "a calculated one from the Materials Project"}, "values": {"sites": {"Ni1": {"Vzz_1e21_V_per_m2": 1.36, "asymmetry": 0.0, "isotope": "61Ni", "quadrupole_coupling_size_MHz": 5.32, "highest_NQR_line_MHz": 2.66}, "Ni2": {"Vzz_1e21_V_per_m2": 0.74, "asymmetry": 0.0, "isotope": "61Ni", "quadrupole_coupling_size_MHz": 2.88, "highest_NQR_line_MHz": 1.44}, "Ni3": {"Vzz_1e21_V_per_m2": 0.76, "asymmetry": 0.0, "isotope": "61Ni", "quadrupole_coupling_size_MHz": 2.98, "highest_NQR_line_MHz": 1.49}, "Ti": {"Vzz_1e21_V_per_m2": 1.04, "asymmetry": 0.0, "isotope": "49Ti", "quadrupole_coupling_size_MHz": 6.21, "highest_NQR_line_MHz": 1.33}, "Sb1": {"Vzz_1e21_V_per_m2": -3.17, "asymmetry": 0.0, "Vzz_axis": "along c", "isotope": "121Sb", "quadrupole_coupling_size_MHz": 41.6, "highest_NQR_line_MHz": 12.5}, "Sb2": {"Vzz_1e21_V_per_m2": -14.2, "asymmetry": 0.0, "Vzz_axis": "along c", "isotope": "121Sb", "quadrupole_coupling_size_MHz": 187, "highest_NQR_line_MHz": 56.0}, "P1": {"Vzz_1e21_V_per_m2": 4.89, "asymmetry": 0.81}, "P2": {"Vzz_1e21_V_per_m2": 3.74, "asymmetry": 0.98}, "O1": {"Vzz_1e21_V_per_m2": 10.5, "asymmetry": 0.13, "isotope": "17O", "quadrupole_coupling_size_MHz": 6.5, "highest_NQR_line_MHz": 1.94}, "O2": {"Vzz_1e21_V_per_m2": 9.02, "asymmetry": 0.3, "isotope": "17O", "quadrupole_coupling_size_MHz": 5.58, "highest_NQR_line_MHz": 1.65}, "O3": {"Vzz_1e21_V_per_m2": 9.13, "asymmetry": 0.47, "isotope": "17O", "quadrupole_coupling_size_MHz": 5.65, "highest_NQR_line_MHz": 1.63}, "O4": {"Vzz_1e21_V_per_m2": 9.66, "asymmetry": 0.05, "isotope": "17O", "quadrupole_coupling_size_MHz": 5.98, "highest_NQR_line_MHz": 1.79}, "O5": {"Vzz_1e21_V_per_m2": 13.9, "asymmetry": 0.63, "isotope": "17O", "quadrupole_coupling_size_MHz": 8.62, "highest_NQR_line_MHz": 2.43}, "O6": {"Vzz_1e21_V_per_m2": 10.2, "asymmetry": 0.14, "isotope": "17O", "quadrupole_coupling_size_MHz": 6.33, "highest_NQR_line_MHz": 1.89}, "O7": {"Vzz_1e21_V_per_m2": 11.4, "asymmetry": 0.47, "isotope": "17O", "quadrupole_coupling_size_MHz": 7.03, "highest_NQR_line_MHz": 2.03}, "O8": {"Vzz_1e21_V_per_m2": 13.6, "asymmetry": 0.74, "isotope": "17O", "quadrupole_coupling_size_MHz": 8.4, "highest_NQR_line_MHz": 2.32}}}, "ground_state": {"method": "r²SCAN+U", "program": "our DFT code", "energy_above_hull_meV_per_atom": 120, "magnetic_order": "ferrimagnetic"}, "notes_on_the_results": {"notes": ["By Löwdin's projections, Sb1's p orbital along the axis of Vzz holds 0.56 electrons, and the two across it 0.55 each on average; Sb2's p orbital along the axis of Vzz holds 0.58 electrons, and the two across it 0.45 each on average. These counts move charge from anions to cations, so they compare only between sites with like neighbours, and to about 0.03 electron. In our tests an imbalance of under 0.2 electron followed the gradient poorly.", "The gradient at Ni1, Ni2 and Ni3 is less sure than the known error says. In our repeats of gradients over 0.3 × 10²¹ V/m² that passed our other checks, our DFT code's and VASP's sizes differed by over a quarter at 17 of 48 sites of Ni and 12 of 44 of Ir, against 4% of all others.", "Where the asymmetry is near 1, Vzz's sign and axis say little."]}, "run_times": {"this_property": ["Our DFT code, r²SCAN+U single point with electric field gradients (36 atoms, 108 k-points, spin-polarised): 1.8 min on 16 vCPUs (Intel Xeon).", "Our DFT code, r²SCAN+U single point (36 atoms, 108 k-points, spin-polarised): 1.7 min on 16 vCPUs (AMD EPYC).", "Together these used 55 vCPU-minutes."]}}